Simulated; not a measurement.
{"material": "amorphous Sb₂₃Sn₉Te₆₈", "family": "selector and phase-change alloys", "design": {"base": "Te", "second": "Sn", "second_percent": 9, "third": "Sb", "third_percent": 23, "fourth": null, "fourth_percent": 0}, "nominal_atomic_percent": {"Sb": 23.0, "Sn": 9.0, "Te": 68.0}, "method": "One cell of this glass, which learned potentials quenched from the melt and DFT then relaxed. One cell's values scatter about the glass's. The melts were cooled under a load, which was chosen to bring six trial glasses near their measured densities. So fast a quench leaves more disorder than a real glass has, and the composition may really crystallise or unmix. VASP then calculated the cells in r²SCAN+rVV10 at one k-point, without spin. A cell counts as relaxed if no force is over 0.15 eV/Å. A learned potential proposes how the ions follow a strain or a field, and directions in which it slides are pinned. That can leave one cell's modulus a fifth too high. The moduli are Voigt's averages, an upper bound. Neighbours are counted within 0.4 Å of the sum of their covalent radii but not across four-membered rings, and their means are over the atoms. The mean bond length averages each kind of bond's median. The formation energy is from the elements' crystals and molecules, whose runs had their own cutoff and k-meshes, with no correction. The electrons' responses are plain r²SCAN's. The spectrum is of independent electrons on a finer mesh, with the empty bands raised by HSE06's shift. Tauc's line is fitted where α is 100,000 to 400,000 per cm. The index is at 1550 nm, from that spectrum alone. The index leaves out the defects' absorption, below the Tauc gap or under 0.25 eV in r²SCAN. A nearly gapless cell's index can be a fifth from the others'.", "check_against_measurements": {"summary": "Against measurements on chalcogenide films and glasses, this method's mean error, and its root-mean-square error in a change, were: density 3% low and 4% (32 cases, and 1 with no value); Young's modulus 14% low and 20% (32 cases); index 7% high and 11% (18 cases); dielectric constant κ 4% high and 24% (8 cases, and 2 with no value); Tauc gap 22% low and 29% (27 cases). Over amorphous materials of all sorts, they were 1% high and 2% for 50 bond lengths, and 1% high and 13% for 53 coordination numbers. Between like materials the Tauc gap did no better than predicting no change. There were too few cases to judge dielectric constant κ. No formation energy or thermal conductivity was compared.", "properties": {"density": {"bar": "met", "least_change_taken_as_resolved": "10%"}, "Young's modulus": {"bar": "missed, with an error in a change of 20%, against a bar of 13% and 44% for predicting no change", "least_change_taken_as_resolved": "22%"}, "refractive index": {"bar": "missed, with an error in a change of 11%, against a bar of 3.5% and 22% for predicting no change", "least_change_taken_as_resolved": "13%"}, "mean bond length": {"bar": "missed, with an error in a change of 2.7% among films, against a bar of 2% and 22% for predicting no change", "least_change_taken_as_resolved": "4%"}, "mean coordination number": {"bar": "missed, with an error in a change of 13% (15% among films), against a bar of 10% and 69% for predicting no change", "least_change_taken_as_resolved": "17%"}}, "failed": {"Tauc gap, between like materials": "an error in a change of 29%, against a bar of 9% and 24% for predicting no change"}}, "atoms_in_the_cell": {"Sb": 24, "Sn": 9, "Te": 70}, "density_g_per_cm3": 5.907, "youngs_modulus_gpa": 20.026, "mean_coordination": 2.718, "mean_bond_length_angstrom": 2.928, "formation_energy_ev_per_atom": 0.004, "refractive_index": 5.042, "bulk_modulus_gpa": 20.471, "shear_modulus_gpa": 7.489, "hse06_gap_between_levels_at_gamma_ev": 0.279, "failures": ["It gave no response to a field. Its gap in r²SCAN is under 0.25 eV, which is too narrow for a finite field."], "structure_from_the_learned_potential": {"cubic_cell_side_angstrom": 15.185, "positions_angstrom": {"Sb": [[8.539, 9.194, 11.009], [3.569, 12.63, 10.273], [11.164, 5.876, 14.469], [8.691, 11.194, 4.927], [12.287, 8.697, 11.875], [15.056, 1.269, 3.635], [6.823, 3.489, 0.518], [10.347, 3.554, 6.583], [6.793, 4.515, 5.736], [12.318, 0.537, 8.65], [2.43, 13.628, 6.763], [4.903, 0.282, 13.076], [2.884, 12.9, 1.287], [12.599, 5.617, 9.428], [5.809, 10.388, 7.631], [4.466, 8.306, 10.971], [10.008, 6.228, 3.349], [12.416, 0.201, 15.181], [13.16, 2.388, 11.853], [5.563, 11.266, 13.61], [6.169, 7.583, 14.605], [13.964, 7.456, 2.718], [1.924, 4.48, 2.311], [2.479, 7.802, 7.795]], "Sn": [[5.144, 0.667, 5.212], [4.371, 4.33, 12.455], [0.165, 14.165, 12.627], [8.017, 14.534, 0.246], [2.945, 1.435, 9.757], [10.194, 8.158, 7.046], [0.029, 10.45, 5.948], [7.224, 3.132, 9.549], [11.887, 13.338, 3.322]], "Te": [[6.56, 6.559, 11.959], [9.657, 1.886, 0.546], [4.417, 3.935, 9.253], [11.826, 5.864, 5.704], [0.453, 7.864, 11.505], [9.499, 13.945, 4.998], [8.302, 5.528, 8.037], [6.418, 9.022, 2.873], [10.861, 10.9, 10.801], [14.155, 2.541, 14.82], [14.51, 7.856, 15.165], [9.011, 0.449, 11.147], [2.766, 14.276, 3.807], [10.489, 3.092, 13.378], [5.639, 12.159, 1.204], [7.497, 15.074, 3.28], [2.418, 10.24, 2.042], [15.072, 2.182, 9.563], [15.024, 10.362, 3.011], [12.303, 1.025, 2.767], [12.456, 1.625, 6.063], [12.774, 8.997, 8.696], [14.898, 4.613, 8.129], [14.441, 11.335, 12.43], [1.966, 9.976, 10.059], [3.071, 12.972, 13.054], [7.619, 7.686, 5.041], [11.543, 9.052, 2.648], [11.4, 8.922, 14.613], [13.558, 11.284, 15.061], [12.551, 14.797, 11.88], [13.74, 5.598, 12.049], [2.589, 1.885, 12.822], [6.838, 2.693, 12.969], [5.59, 13.446, 7.016], [1.158, 1.485, 1.056], [4.488, 5.218, 0.185], [8.895, 3.616, 3.983], [5.105, 1.238, 1.461], [3.048, 5.485, 5.962], [14.762, 13.751, 0.571], [4.615, 3.085, 3.568], [14.661, 7.651, 6.993], [8.613, 10.857, 7.858], [12.216, 5.022, 1.852], [2.637, 6.902, 3.627], [8.23, 9.867, 13.815], [14.791, 13.518, 5.58], [1.123, 5.715, 15.023], [5.411, 7.551, 8.289], [7.297, 1.89, 6.894], [8.614, 10.671, 1.894], [2.865, 9.938, 5.96], [2.401, 6.006, 10.752], [14.786, 11.51, 9.046], [9.617, 14.596, 8.67], [3.725, 9.113, 13.927], [5.985, 10.974, 10.576], [2.583, 1.252, 6.717], [10.173, 6.85, 11.396], [8.448, 13.372, 12.645], [11.695, 10.081, 5.27], [14.987, 4.025, 4.114], [10.424, 12.941, 0.808], [0.94, 14.1, 9.596], [11.097, 3.183, 9.796], [5.412, 15.031, 10.242], [5.803, 11.654, 4.748], [12.728, 13.035, 7.431], [8.621, 6.046, 0.509]]}}, "structure_relaxed_by_dft": {"cubic_cell_side_angstrom": 15.372, "positions_angstrom": {"Sb": [[8.542, 9.16, 11.227], [3.594, 12.782, 10.331], [11.277, 5.995, 14.587], [8.66, 11.372, 4.928], [12.327, 8.9, 12.062], [15.057, 1.33, 4.019], [6.955, 3.416, 0.382], [10.451, 3.714, 6.554], [6.894, 4.68, 5.674], [12.552, 0.576, 8.744], [2.092, 14.031, 7.11], [4.839, 0.242, 13.153], [2.98, 13.027, 1.218], [12.874, 5.633, 9.587], [5.887, 10.453, 7.804], [4.508, 8.328, 11.225], [10.241, 6.42, 3.304], [12.548, 0.166, 0.182], [13.131, 2.428, 12.216], [5.48, 11.23, 13.721], [6.26, 7.584, 14.94], [14.37, 7.801, 2.713], [1.811, 4.473, 2.239], [2.698, 7.755, 7.861]], "Sn": [[5.11, 0.643, 5.199], [4.278, 4.344, 12.659], [15.364, 14.377, 12.997], [8.194, 14.71, 0.141], [2.95, 1.688, 9.888], [10.602, 8.426, 7.058], [0.159, 10.388, 6.126], [7.367, 3.229, 9.512], [11.86, 13.376, 3.411]], "Te": [[6.559, 6.576, 12.226], [9.904, 1.834, 0.42], [4.581, 4.128, 9.446], [11.954, 6.006, 5.7], [0.413, 7.963, 11.653], [9.456, 14.102, 4.945], [8.488, 5.594, 7.983], [6.546, 8.984, 2.924], [10.788, 10.943, 10.91], [14.329, 2.455, 15.221], [15.26, 8.344, 0.1], [9.111, 0.502, 11.174], [2.835, 14.607, 3.58], [10.376, 3.119, 13.407], [5.795, 12.281, 1.0], [7.363, 15.298, 3.181], [2.762, 10.499, 2.383], [15.206, 2.157, 9.915], [0.109, 10.584, 3.155], [12.363, 0.901, 2.997], [12.948, 2.058, 6.366], [13.218, 8.74, 8.714], [15.218, 4.591, 8.358], [14.408, 11.56, 12.579], [2.046, 10.084, 10.145], [2.988, 13.031, 13.057], [7.819, 7.779, 5.095], [11.875, 9.302, 2.658], [11.276, 8.994, 14.733], [13.637, 11.239, 15.221], [12.543, 15.033, 12.219], [14.002, 5.653, 12.209], [2.522, 1.866, 12.996], [6.755, 2.642, 12.979], [5.706, 13.708, 6.905], [1.009, 1.206, 1.375], [4.671, 5.146, 0.295], [9.068, 3.793, 3.937], [5.209, 1.278, 1.472], [3.214, 5.446, 5.991], [14.901, 13.749, 0.672], [4.717, 3.138, 3.569], [15.039, 7.465, 7.002], [8.647, 11.098, 7.892], [12.502, 5.31, 1.761], [2.628, 6.84, 3.667], [8.166, 9.994, 13.967], [14.958, 13.53, 5.637], [0.918, 5.732, 15.186], [5.606, 7.657, 8.53], [7.257, 2.01, 6.85], [8.67, 10.738, 1.945], [3.04, 9.846, 5.993], [2.407, 6.199, 10.834], [15.173, 11.619, 9.147], [9.817, 14.752, 8.756], [3.744, 9.031, 14.183], [6.081, 11.253, 10.606], [2.644, 1.393, 6.791], [10.293, 6.932, 11.504], [8.531, 13.652, 12.748], [11.959, 10.391, 5.27], [15.074, 4.139, 4.072], [10.51, 13.046, 0.817], [0.736, 14.397, 9.679], [11.329, 3.157, 9.982], [5.334, 15.26, 10.36], [5.835, 11.912, 4.778], [12.929, 13.223, 7.513], [8.742, 6.021, 0.517]]}}, "run_times": ["melt and quench on a learned NEP in LAMMPS, and an anneal on PET-MAD-S 1.6, 6 runs (97 to 103 atoms): 605 to 1,348 s each on 4 vCPUs (AMD EPYC, Intel Xeon).", "r²SCAN+rVV10 relaxation in VASP, 5 runs (97 to 103 atoms): 729 to 3,212 s each on 16 vCPUs (AMD EPYC, Intel Xeon).", "a step, with no result, 4 runs: 65 to 170 s each on 16 vCPUs (AMD EPYC, Intel Xeon).", "r²SCAN+rVV10 elastic constants in VASP, 5 runs (97 to 103 atoms): 1,353 to 2,344 s each on 16 vCPUs (AMD EPYC, Intel Xeon).", "HSE06 levels in VASP, 4 runs (97 to 103 atoms): 192 to 250 s each on 16 vCPUs (AMD EPYC, Intel Xeon).", "r²SCAN optical spectrum in VASP, 4 runs (97 to 103 atoms): 418 to 1,199 s each on 16 vCPUs (AMD EPYC, Intel Xeon)."]}